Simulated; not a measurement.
{"formula": "MgPdCuZn", "space_group": "F-43m", "property": "plasma frequency and Fermi velocity", "method": {"name": "r²SCAN", "program": "The DFT code and BoltzTraP2 26.3.1", "known_error": "In our tests on 28 metals, its plasma frequencies missed the measured ones by 13% in the median and were mostly too high, most of all in the magnets Fe and FeSn, at 1.7 and 2.6 times the measured."}, "notes": ["BoltzTraP2 interpolated the bands from 120 irreducible k-points. The sums over the Fermi surface are at 300 K, without spin–orbit coupling. The plasma frequency is Drude's, unscreened. All electrons are taken to have one mean free path λ, which isn't calculated. Correlations that make electrons heavier are left out."], "values": {"plasma_frequency_eV": 8.67, "rms_fermi_velocity_1e5_m_per_s": 11.6, "resistivity_times_mean_free_path_1e-16_ohm_m2": 7.64}, "structure": {"cell": {"a": 6.104}, "sites": [["Mg", "4a", 0, 0, 0], ["Pd", "4c", 0.25, 0.25, 0.25], ["Cu", "4d", 0.75, 0.75, 0.75], ["Zn", "4b", 0.5, 0.5, 0.5]], "relaxed_in": "r²SCAN", "starting_structure": "a calculated one from the Open Quantum Materials Database"}, "ground_state": {"method": "r²SCAN", "program": "dft", "energy_above_hull_meV_per_atom": 54, "magnetic_order": "none"}, "notes_on_the_results": {"notes": ["On their own k-mesh, these sums have 0.31 states per eV and atom at the Fermi level."]}, "run_times": {"this_property": ["r²SCAN single point with band energies, 3 runs (4 atoms, 9×9×9 k-mesh): from 8 s (bands at 56 k-points) to 16 s (bands at 320 k-points) on 4 vCPUs (AMD EPYC), summing to 34 s.", "BoltzTraP2, band interpolation and Boltzmann transport, 2 runs (4 atoms, 3 bands): 8 s (120 irreducible k-points) and 9 s (56 irreducible k-points) on 4 vCPUs (AMD EPYC).", "Together these used 3.4 vCPU-minutes."]}}